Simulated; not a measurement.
{"formula": "Y3Ag2In4", "space_group": "C2/m", "property": "magnetic ground state among collinear orders", "method": {"name": "r²SCAN", "program": "dft", "known_error": "On metals with no moment on V to Ni or in an f shell in our tests, it told rightly whether a magnet has a net moment or is an antiferromagnet in 4 of 7, gave moments to 7 of 18 that have no magnetic order, and made weak magnets' moments several times too large. Its competing phases and elements may have used any of our builds. Put on one zero, their energies agreed within 0.13 meV per atom in nine of ten, but about one magnetic run in fifty ended in another state."}, "notes": ["The moments are spins alone, and a site's is that within a sphere whose radius is about 0.4 of its atom's shortest bond.", "A label such as Y1 counts that element's sites, in the structure's order.", "The polarisation is averaged over about 0.1 eV."], "caution": "Some of these results are doubtful; see the notes after them.", "structure": {"cell": {"a": 11.047, "b": 4.818, "c": 9.119, "beta": 116.13}, "sites": [["Y", "2a", 0, 0, 0], ["Y", "4i", 0.329, 0, 0.3457], ["Ag", "4i", 0.397, 0, 0.7271], ["In", "4i", 0.0387, 0, 0.3691], ["In", "4i", 0.2623, 0, 0.9202]], "relaxed_in": "r²SCAN", "starting_structure": "a calculated one from the Alexandria database"}, "values": {"magnetic_order": "ferromagnetic", "kind_of_order_is_decided_in_this_method": true, "net_moment_μB_per_formula_unit": 0.76, "magnetisation_T": 0.041, "site_moments_μB": {"Y1": 0.11, "Y2": 0.12}, "spin_polarisation_at_fermi_level_percent": 26, "list_of_orders": [{"order": "parallel spins", "energy_meV_per_magnetic_atom": 0}, {"order": "no moments", "energy_meV_per_magnetic_atom": 3.1}]}, "ground_state": {"method": "r²SCAN", "program": "dft", "energy_above_hull_meV_per_atom": 14}, "notes_on_the_results": {"notes": ["By their coarse meshes of k-points, the list's energies can be several meV off.", "DFT often gives a metal weak moments that the real one lacks, so this one's may not be real.", "This is the lowest state found from seven collinear starts. The list's distances and energies, per Y, are from rougher runs with fewer k-points, on the structure relaxed from parallel spins. With the two compared states relaxed and with the full k-points, the best other state lies 4.8 meV per Y higher."]}}